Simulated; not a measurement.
{"formula": "Cu6As4S9", "space_group": "P1", "property": "point defect", "of": {"defect": "interstitial Cu"}, "method": {"name": "HSE06 supercell at one k-point, with the atoms held where r²SCAN left them after a search in PBEsol, and corrected for its size", "program": "VASP 6.6.1, with our DFT code for the band gap and the permittivities, and pydefect 0.10.1 for the correction"}, "notes": ["Charges from +3 to −3 were calculated, in a supercell of 76 atoms whose images lie 10.5 Å apart. There, at one mean-value k-point, away from Γ, VASP relaxed 13 defect structures with PBEsol, and then, with r²SCAN, the best at each charge that the defect held. A relaxation stops, often at its first step in the second functional, once it is predicted to gain under 4 meV more in the first or 8 meV in the second, and that gain is counted. One that runs out of steps may have up to 50 meV left. The size correction (after Kumagai and Oba) uses a static permittivity of 13.0 to 15.3 by axis, from our DFT code's perturbation theory with r²SCAN. That functional gives this crystal a direct gap of only 0.52 eV, so the permittivity is a rough one, from a coarse k-mesh that avoids the points of high symmetry.", "Where Cu has a partly filled d or f shell, its levels are less sure, since its structures and spins come from semilocal functionals, and a hybrid too can misplace such a shell.", "Only its likeliest places were calculated, so a lower one may have been missed. Only the nearest neighbours are listed, so longer bonds may be left out.", "The remaining notes are on the crystal's structure and ground state.", "r²SCAN puts Cu's and Ag's filled d levels too high, so such a compound's gap is typically 0.6 to 1.1 eV too narrow, and can close."], "values": {"host_band_gap_eV": 1.11, "stable_charges": [1, -1], "transition_levels": [{"charges": "+1/-1", "above_valence_band_eV": 0.56, "below_conduction_band_eV": 0.55}]}, "structure": {"cell": {"a": 9.078, "b": 9.07, "c": 9.829, "alpha": 90.11, "beta": 107.75, "gamma": 109.44}, "sites": [["Cu", "1a", 0, 0, 0], ["Cu", "1a", 0.0441, 0.3502, 0.8063], ["Cu", "1a", 0.1327, 0.0503, 0.3971], ["Cu", "1a", 0.3369, 0.4508, 0.5994], ["Cu", "1a", 0.378, 0.7764, 0.4043], ["Cu", "1a", 0.4468, 0.143, 0.1904], ["Cu", "1a", 0.4979, 0.4978, 0.9969], ["Cu", "1a", 0.5759, 0.1692, 0.6014], ["Cu", "1a", 0.647, 0.5259, 0.3848], ["Cu", "1a", 0.6911, 0.9051, 0.1918], ["Cu", "1a", 0.8043, 0.5962, 0.8066], ["Cu", "1a", 0.8518, 0.9369, 0.6099], ["As", "1a", 0.091, 0.6983, 0.6134], ["As", "1a", 0.1764, 0.3894, 0.2177], ["As", "1a", 0.2558, 0.7536, 0.999], ["As", "1a", 0.2811, 0.0657, 0.7817], ["As", "1a", 0.5095, 0.8319, 0.7843], ["As", "1a", 0.756, 0.2549, 1.0007], ["As", "1a", 0.8713, 0.2854, 0.3738], ["As", "1a", 0.9286, 0.6106, 0.2052], ["S", "1a", 0.054, 0.1022, 0.8004], ["S", "1a", 0.0816, 0.4387, 0.5982], ["S", "1a", 0.1313, 0.7963, 0.3941], ["S", "1a", 0.2015, 0.1509, 0.2019], ["S", "1a", 0.2493, 0.4914, 1.0094], ["S", "1a", 0.3359, 0.1976, 0.6002], ["S", "1a", 0.4014, 0.5328, 0.3963], ["S", "1a", 0.4363, 0.8856, 0.2058], ["S", "1a", 0.4889, 0.2433, 0.9887], ["S", "1a", 0.549, 0.5988, 0.7955], ["S", "1a", 0.5932, 0.9258, 0.5995], ["S", "1a", 0.6343, 0.2735, 0.4048], ["S", "1a", 0.6999, 0.6543, 0.1972], ["S", "1a", 0.7409, 0.9893, 0.9866], ["S", "1a", 0.7831, 0.3352, 0.7942], ["S", "1a", 0.8367, 0.6815, 0.5946], ["S", "1a", 0.8799, 0.0429, 0.4027], ["S", "1a", 0.9964, 0.7473, 0.0107]], "relaxed_in": "r²SCAN", "starting_structure": "a measured one from the Crystallography Open Database"}, "ground_state": {"method": "r²SCAN", "program": "our DFT code", "energy_above_hull_meV_per_atom": 32, "magnetic_order": "none"}, "notes_on_the_results": {"notes": ["VASP then ran HSE06 on two of the defect's structures and on the perfect cell, with the atoms held. Those are the states that were stable in r²SCAN or might become so, with any other spin that lay lowest in PBEsol but that neither of the two could hold, and the hybrid hasn't tested any other charge. The valence-band top is the perfect cell's highest level, moved by r²SCAN's step from its k-point to the true top, and the gap of 1.1 eV is HSE06's by our DFT code.", "As the Fermi level rises through the gap, the defect's charge goes from +1 to −1. (+1/−1) lies 0.56 eV above the valence-band top and 0.55 eV below the conduction-band bottom. It takes more than one electron at once (negative U), and there the charge 0 lies 0.49 eV higher by a hydrogen-like estimate.", "Counting from the valence-band top, the study from r²SCAN's energies, in the same gap, has (+1/−1) at 0.52 eV.", "At a charge of +1, it has 4 Cu at 2.49 Å and 6 S at 2.55 to 2.65 Å. At a charge of −1, it has 3 S at 2.43 to 2.49 Å, 3 As at 2.48 to 2.69 Å and 3 Cu at 2.59 to 2.80 Å."], "on_the_method": {"known_error": "This sort of defect wasn't checked systematically, but donors' levels deeper than 0.1 eV were 0.3 eV from measured ones on average, and anion vacancies' 0.5 eV."}}, "run_times": {"this_property": ["Our DFT code, r²SCAN single point (38 atoms, 18 k-points): 11 s on 16 vCPUs (AMD EPYC).", "Our DFT code, HSE06 single point with band energies (38 atoms, 12 k-points, bands at 3 k-points): 6.2 min on 32 vCPUs (AMD EPYC).", "Our DFT code, r²SCAN single point with band energies (38 atoms, 36 k-points, bands at 4 k-points): 49 s on 16 vCPUs (AMD EPYC).", "Our DFT code, r²SCAN DFPT permittivity and Born charges with their ground state (38 atoms, 12 k-points): 25 min on 16 vCPUs (AMD EPYC).", "Our DFT code, r²SCAN DFPT Γ-point phonons with their ground state (38 atoms, 12 k-points): 8.3 min on 16 vCPUs (AMD EPYC).", "pydefect, finite-size charge corrections, 15 runs: 2 to 3 s each on 4 vCPUs, summing to 32 s.", "Its runs, timed or not, include those on the perfect crystal, and the semilocal search for the defect's structures."]}}